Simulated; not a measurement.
{"property": "capture of carriers at a defect's level", "host": "wurtzite AlN", "formula": "AlN", "space_group": "P6_3mc", "defect": "B on a site of Al next to Y on a site of Al", "symbol": "B_Al–Y_Al", "level": "(+1/0)", "series": ["Capture at the levels of B_Al–Y_Al in wurtzite AlN", "Capture at the (+1/0) level of B_Al in wurtzite AlN, alone and with a neighbouring defect", "Capture at the (+1/0) level of Y_Al in wurtzite AlN, alone and with a neighbouring defect"], "method": "Every value is calculated by DFT, and not measured, in our plane-wave PAW DFT code. Each is under its method's name: the screened hybrid HSE06; DD-r²SCAN, which is r²SCAN with a share of 1/ε∞ = 0.236 of unscreened exact exchange; the middle-range hybrid HISS; or plain r²SCAN, whose gap is too narrow. The cell has 160 sites, on r²SCAN's lattice, with one mean-value k-point and smooth cutoffs centred on 480 eV (HSE06 and HISS) and 510 eV (DD-r²SCAN and r²SCAN). Each charge's start came from a search of many sites, shapes and spins in r²SCAN and HSE06, on an earlier build. HSE06 relaxed those starts. To find two states that a downhill path joins, one charge's structure is then given the other charge and relaxed. Each method relaxed both states at those spins, and followed each along the line through the minima, with closed shells kept unpolarised. Lower electronic states were searched for at both minima's structures, and not at the other points. The points take a looser SCF tolerance than the default, which moved a test's energy by under 0.2 meV. Where the carrier leaves its orbital on the defect, the difference of the two curves is extended as a straight line. Levels have Kumagai and Oba's correction (Phys. Rev. B 89, 195205), and count from that method's own band edges. The ions beyond the cell are added, as a second vibration that a point charge displaces, to the relaxation energies, Huang–Rhys factors, light, barriers and cross-sections. Cross-sections follow Alkauskas, Yan and Van de Walle (Phys. Rev. B 90, 075202), on each method's anharmonic curves. All take HSE06's electron–phonon coupling with the bands within 26 meV of the edge, uncorrected for the cell's charge, and a point charge's Sommerfeld factor at HSE06's harmonic mean mass. That analysis is by our own code. There is no spin–orbit coupling, dispersion term, vibrational entropy or narrowing of the gap by vibrations.", "lab_check": {"result": "This kind missed most of the marks that were set before it was compared with measurements. Only its levels passed. The figures are HSE06's, mostly for Si, Ge and GaN, and no gate oxide or silicon nitride was checked.", "levels": "Passed in HSE06 and DD-r²SCAN, and missed in the other two. 55 of 57 were found, and missed by 0.13 eV on average (10% of the gap), and by up to 0.67. DD-r²SCAN's missed by 0.13, HISS's by 0.18 and r²SCAN's by 0.28. Differences within a host missed by 0.14 eV, which is 90% of their mean size, though those over 0.2 eV had the right sign in 93% of pairs. The only three in oxides (Ga₂O₃ and ZnO) were all about 0.4 eV too shallow (34 to 71% of their depth). HSE06's gaps of GaN and AlN are 8% too narrow, and the other hybrids' 5 to 16% too wide. Oxides' gaps may be further off.", "relaxation_energies": "Missed. 20 were too large by 0.17 eV on average (53% of the measured mean), as an offset and not a factor, and the other hybrids' were larger still. In GaN about 0.07 eV of that comes from how the measured ones are defined. Changes within a host were good to 28%, and those over 0.1 eV had the right sign in 96% of pairs. Ten phonon energies were 37% too low, largely as they leave out the ions beyond the cell.", "light": "Missed. All 16 energies were too low, by 0.45 eV on average (17%; DD-r²SCAN's missed by 12% and HISS's by 11%) and by up to 1.3 in ZnO, though changes over 0.2 eV within a host all had the right sign. Ten widths in GaN were within 11% on average, but their order was unreliable.", "cross_sections": "Missed badly. 30 of 44 got a value. The 16 that release under three times their relaxation energy were off by a median factor of 10, and by up to 10⁵. The other 14 were off by a median factor of about 6,000, and by up to 10¹⁰ or more, nearly all too low, as were all 7 at attractive centres.", "barriers": "Missed. The cross-sections' own had a value for only 11, which missed by 0.02 eV on average, or as much as their size. Of the 16 classical barriers on the curves, 8 were under 0.1 eV, and the rest were 0.12 to 2.3 eV. So a high barrier or a small cross-section here doesn't show that the real capture is slow."}, "known_error": "A random sample, of 69 levels of 25 defects, was repeated in HSE06 in a cell about twice as large, at one k-point. In gaps over 2 eV the levels moved by 0.3% of the gap on average, the relaxation energies by 1.5% of their mean and the barriers by 5% of theirs. In narrower gaps those were 1.3%, 7% and 27%, the last mostly in a few cases. Cross-sections typically moved under twofold, but at worst by over 10⁵ (in Ge). By the later, fuller set of those repeats, about one in nine distances between the minima, and one in seven Huang–Rhys factors, moved by 10% or more. Searching 26 crossings in all coordinates changed their barriers by about 20% of their mean, and lowered 5 by over 0.1 eV. In a small cell, VASP's HSE06 repeated 172 sums of the two relaxation energies to 0.3% of their mean in the wider gaps, and to 0.5% in the narrower. In one more it ended in another electronic state, and was 55% higher. A barrier that rests on an extended curve is rough. Searching 61 defects again, with three times the random moves, found a lower state at 7 of their 183 stable charges (4%).", "definitions": "Q is the mass-weighted distance along the straight line from the higher charge's minimum (x = 0) to the lower's (x = 1). A charge's relaxation energy is its energy at the other's structure above its own minimum. Its phonon energy is from the cell's curvature along Q about that minimum, and its Huang–Rhys factor counts the phonons in its relaxation. A barrier on the curves is the least classical energy at which the two states meet, with the carrier at its band's edge. Tunnelling or a crossing off the line can make a real activation energy far lower, and a repulsive centre's field adds to it. Marcus's is (released − λ)²/4λ, for the mean relaxation energy λ, where the two are within twofold. A capture is inverted if it releases more than the final charge's relaxation energy. Light's energies are vertical ones, between the level and that band's edge. They're given where they lie in the gap and both charges keep the carrier on the defect, and don't show that it glows. A width is at half height, for a Gaussian. It takes one vibration along the line for all those in the cell, and so is narrower than they would give wherever soft and stiff ones both take part. A cross-section is for direct capture by many phonons alone, into one final structure, and is the coefficient over √(3kT/m), with the density-of-states mass. It leaves out capture through excited or hydrogen-like states, other vibrations, Auger capture and light, so a real one can be far larger. The carrier is taken to be in its band, though many oxides trap holes by themselves. A host's atom between the sites, with an empty site beside it, has sometimes just swung aside by about 1 Å, with its bonds whole. A small v is a vacancy.", "band_gap_eV": {"HSE06": 5.59, "DD-r²SCAN": 6.65, "HISS": 6.62, "r²SCAN": 4.91}, "level_above_valence_band_eV": {"HSE06": 0.89, "DD-r²SCAN": 1.46, "HISS": 1.4, "r²SCAN": 0.38}, "distance_between_the_minima_u½Å": {"HSE06": 2.04, "DD-r²SCAN": 2.04, "HISS": 2.1, "r²SCAN": 1.86}, "longest_move_of_an_atom_Å": {"HSE06": 0.2, "DD-r²SCAN": 0.18, "HISS": 0.18, "r²SCAN": 0.18}, "part_of_each_relaxation_energy_from_ions_beyond_the_cell_eV": 0.2, "states": [{"charge": 1, "net_spin_μB": 1, "structure_in_HSE06": "One Y lies on a 4-fold site of Al, with 5 N at 2.15 to 2.96 Å. One B lies 0.65 Å from a 4-fold site of Al, with 3 N at 1.46 to 1.53 Å. Those two atoms are 3.19 Å apart.", "relaxation_energy_eV": {"HSE06": 0.86, "DD-r²SCAN": 0.95, "HISS": 1.01, "r²SCAN": 0.66}, "phonon_energy_meV": {"HSE06": 38, "DD-r²SCAN": 39, "HISS": 39, "r²SCAN": 38}, "Huang_Rhys_factor": {"HSE06": 19.0, "DD-r²SCAN": 21.0, "HISS": 22.0, "r²SCAN": 14.0}}, {"charge": 0, "net_spin_μB": 0, "structure_in_HSE06": "One Y lies 0.33 Å from a 4-fold site of Al, with 5 N at 2.15 to 2.67 Å. One B lies 0.57 Å from a 4-fold site of Al, with 3 N at 1.47 to 1.54 Å. Those two atoms are 3.04 Å apart.", "relaxation_energy_eV": {"HSE06": 0.95, "DD-r²SCAN": 1.0, "HISS": 1.04, "r²SCAN": 0.86}, "phonon_energy_meV": {"HSE06": 40, "DD-r²SCAN": 41, "HISS": 41, "r²SCAN": 41}, "Huang_Rhys_factor": {"HSE06": 21.0, "DD-r²SCAN": 21.0, "HISS": 22.0, "r²SCAN": 18.0}}], "electron_capture": {"reaction": "B_Al–Y_Al(+1) + e⁻ → B_Al–Y_Al(0)", "centre": "attractive", "energy_released_eV": {"HSE06": 4.71, "DD-r²SCAN": 5.19, "HISS": 5.22, "r²SCAN": 4.52}, "barrier_on_the_curves_eV": {"HSE06": "over 2.5", "DD-r²SCAN": "over 2.5", "HISS": "over 2.5", "r²SCAN": "over 2.5"}, "Marcus's_barrier_eV": {"HSE06": "over 2.5", "DD-r²SCAN": "over 2.5", "HISS": "over 2.5", "r²SCAN": "over 2.5"}, "emitted_light_eV": {"HSE06": 3.75, "DD-r²SCAN": 4.19, "HISS": 4.18, "r²SCAN": 3.66}, "its_width_at_0_K_eV": {"HSE06": 0.54, "DD-r²SCAN": 0.55, "HISS": 0.55, "r²SCAN": 0.53}, "absorbed_light_that_frees_the_carrier_eV": {"HSE06": 5.57, "DD-r²SCAN": 6.13, "HISS": 6.23}, "doubts_on_the_cross_section": "In HSE06 the capture releases over three times its relaxation energy, where one vibration gives far too little, and other routes usually take over. An attractive centre often captures much faster through its hydrogen-like states.", "direct_multiphonon_cross_section_at_300_K_cm²": {"HSE06": "under 1e-24", "DD-r²SCAN": "under 1e-24", "HISS": "under 1e-24", "r²SCAN": "under 1e-24"}, "in_HSE06": {"coupling_eV_per_u½Å": 0.0086, "coupling_taken_at": "B_Al–Y_Al(0)", "Sommerfeld_factor_at_300_K": 11.0}}, "hole_capture": {"reaction": "B_Al–Y_Al(0) + h⁺ → B_Al–Y_Al(+1)", "centre": "neutral", "energy_released_eV": {"HSE06": 0.89, "DD-r²SCAN": 1.46, "HISS": 1.4, "r²SCAN": 0.38}, "barrier_rests_on_an_extended_curve_in": "DD-r²SCAN", "barrier_on_the_curves_eV": {"HSE06": 0.0, "DD-r²SCAN": 0.08, "HISS": 0.04, "r²SCAN": 0.04}, "Marcus's_barrier_eV": {"HSE06": 0.0, "DD-r²SCAN": 0.06, "HISS": 0.03, "r²SCAN": 0.05}, "emitted_light_eV": {"DD-r²SCAN": 0.51, "HISS": 0.39}, "absorbed_light_that_frees_the_carrier_eV": {"HSE06": 1.84, "DD-r²SCAN": 2.46, "HISS": 2.44, "r²SCAN": 1.25}, "direct_multiphonon_cross_section_at_300_K_cm²": {"HSE06": 9.1e-15, "DD-r²SCAN": 1.5e-15, "HISS": 3.5e-15, "r²SCAN": 2.5e-15}, "its_range_among_the_hybrids_in_decades": 0.8, "in_HSE06": {"coupling_eV_per_u½Å": 0.027, "coupling_taken_at": "B_Al–Y_Al(+1)", "Sommerfeld_factor_at_300_K": 1.0, "coefficient_at_300_K_cm³_per_s": 8.5e-08, "cross_section_cm²": {"150 K": 1.4e-14, "450 K": 6.8e-15}, "its_activation_energy_near_300_K_eV": -0.02}}, "agreement_between_methods": {"the_level_lies": {"in the gap's lower half": "HSE06, DD-r²SCAN, HISS and r²SCAN"}, "the_lower_barrier_on_the_curves_is": {"the hole's": "HSE06, DD-r²SCAN, HISS and r²SCAN"}, "the_electron's_capture_is": {"inverted": "HSE06, DD-r²SCAN, HISS and r²SCAN"}, "the_hole's_capture_is": {"inverted": "HSE06, DD-r²SCAN and HISS", "not inverted": "r²SCAN"}, "range_of_λ_among_the_hybrids_as_percent_of_its_mean": 12}, "atoms_in_HSE06": {"orbital_that_takes_the_carrier": "By Löwdin's projections at x = 0.5 and one k-point, which can make like atoms differ, it has 67% on N7 (mostly p), and 3% on the half of the atoms that is furthest from the defect.", "bonds_and_near_distances_that_change_most_Å_from_+1_to_0": ["N7–Y1 2.958 → 2.671", "N6–Y1 2.209 → 2.287", "N7–Al1 1.908 → 1.855", "N7–Al2 1.909 → 1.856", "Al3–N7 1.943 → 1.891", "N9–Al3 1.876 → 1.913"], "columns": "atom | place at x = 0, in Å from the defect's middle | move to x = 1, in Å | moments at x = 0 and 1, in μB | Bader charges likewise", "nearest_atoms": ["Y1 | -1.00 0.58 1.10 | 0.00 0.00 -0.14 | 0.01 0.00 | 2.02 2.03", "B1 | 1.00 -0.58 -1.10 | -0.06 0.04 -0.01 | 0.01 0.00 | 2.23 2.23", "N1 | 0.80 -0.47 0.34 | 0.04 -0.02 0.02 | 0.02 0.00 | -2.32 -2.34", "N2 | 1.89 0.46 -1.77 | 0.01 0.00 0.01 | 0.01 0.00 | -2.41 -2.42", "N3 | 0.56 -1.88 -1.77 | 0.00 -0.01 0.01 | 0.01 0.00 | -2.41 -2.42", "N4 | -2.85 -0.38 0.60 | -0.03 -0.01 -0.01 | 0.00 0.00 | -2.34 -2.35", "N5 | -1.10 2.67 0.59 | -0.01 0.03 -0.01 | 0.00 0.00 | -2.35 -2.35", "N6 | -1.09 0.63 3.31 | 0.01 0.00 -0.07 | 0.00 0.00 | -2.36 -2.38", "N7 | -1.35 0.79 -1.83 | 0.13 -0.08 0.13 | 0.70 0.00 | -1.76 -2.36", "Al1 | -2.80 -0.32 -1.25 | 0.05 0.06 -0.03 | 0.03 0.00 | 2.48 2.48", "Al2 | -1.13 2.59 -1.26 | -0.02 -0.07 -0.03 | 0.03 0.00 | 2.48 2.48", "Al3 | -1.13 0.65 -3.76 | 0.02 -0.01 0.17 | 0.03 0.00 | 2.48 2.48", "N8 | -4.26 0.66 -1.86 | -0.02 0.00 0.01 | 0.04 0.00 | -2.46 -2.49", "N9 | -2.67 -0.26 -4.31 | 0.01 0.01 0.04 | 0.01 0.00 | -2.48 -2.48"]}, "curves_in_HSE06": {"columns": "x | Q in u½Å | the cell's energy in eV above its own minimum, of B_Al–Y_Al(+1) | of B_Al–Y_Al(0). Brackets mark a point that the curve leaves out, as one charge's electrons are changing their state there or before it, and a dash one that wasn't obtained.", "points": ["-1.89 | -3.85 | 2.595 | 5.840", "-1.39 | -2.82 | 1.398 | 4.064", "-0.91 | -1.85 | 0.602 | 2.654", "-0.45 | -0.91 | 0.144 | 1.551", "0.00 | 0.00 | 0.000 | 0.755", "0.25 | 0.51 | 0.044 | 0.429", "0.50 | 1.02 | 0.175 | 0.193", "0.75 | 1.53 | 0.384 | 0.049", "1.00 | 2.04 | 0.659 | 0.000", "1.42 | 2.90 | (1.168) | 0.146", "1.86 | 3.78 | (1.688) | 0.612", "2.28 | 4.64 | – | 1.417", "2.71 | 5.51 | – | 2.624"]}, "host_crystal": {"primitive_cell_Å": ["3.1071 0.0000 0.0000", "-1.5536 2.6908 0.0000", "0.0000 0.0000 4.9789"], "supercell_matrix": [[-4, 0, 0], [1, -2, 2], [2, 5, 0]], "nearest_image_Å": 12.4, "means_over_directions_in_r²SCAN": {"optical_permittivity": 4.24, "static_permittivity": 8.23, "mean_longitudinal_optical_phonon_meV": 113}, "masses_of_one_band_and_valley_in_HSE06": {"electron": {"density_of_states": 0.3, "harmonic_mean": 0.3}, "hole": {"density_of_states": 1.6, "harmonic_mean": 0.64}}}, "run_times": ["HSE06 relaxation and search for lower electronic states in our DFT code, 3 runs (160 atoms): 17 to 19 s each on one H100.", "HSE06 in our DFT code: both charges' relaxations, the points of both curves, and the searches for lower electronic states (160 atoms): 135 s on one H100.", "HSE06 relaxation of the perfect supercell, and band edges in the primitive cell, in our DFT code (160 atoms): 16 s on one H200.", "HSE06 electron–phonon couplings with the band edges in our DFT code (160 atoms): 86 s on one H100.", "DD-r²SCAN in our DFT code: both charges' relaxations, the points of both curves, and the searches for lower electronic states (160 atoms): 137 s on one H100.", "DD-r²SCAN relaxation of the perfect supercell, and band edges in the primitive cell, in our DFT code (160 atoms): 17 s on one H200.", "HISS in our DFT code: both charges' relaxations, the points of both curves, and the searches for lower electronic states (160 atoms): 169 s on one H100.", "HISS relaxation of the perfect supercell, and band edges in the primitive cell, in our DFT code (160 atoms): 34 s on one H200.", "r²SCAN in our DFT code: both charges' relaxations, the points of both curves, and the searches for lower electronic states (160 atoms): 325 s on 32 vCPUs (Intel Xeon 6975P-C).", "r²SCAN relaxation of the perfect supercell, and band edges in the primitive cell, in our DFT code (160 atoms): 12 s on one H200."]}